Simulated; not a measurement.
{"formula": "AmCl3", "space_group": "P6_3/m", "property": "band gap", "method": {"name": "HSE06, without phonons or spin–orbit coupling", "program": "our DFT code", "known_error": "We have no test on such magnets, and in our tests on four magnetic dioxides of actinides HSE06 missed the measured gap by 0.3 eV on average."}, "notes": ["With americium this gap may depend on the code: in our one test, of its diiodide, VASP's was 0.4 eV narrower than our DFT code's.", "HSE06 with spin–orbit coupling isn't set up here for magnets.", "Spin–orbit coupling, which is left out, splits a partly filled f shell, and may change this gap markedly.", "The remaining notes are on the crystal's structure and ground state.", "Nearly all the compounds of Am from which the hull is built are copies of like elements' compounds, so a missing competing phase is likelier than usual.", "A partly filled 5f shell has several states in r²SCAN, and a calculation can end in one that is up to 0.1 eV per atom above the lowest, with another gap and another ranking of the magnetic orders. In our tests against measurement, r²SCAN bound trivalent americium too weakly, by about 0.8 eV for each Am atom, and tetravalent by 0.4. So it can make americium divalent where it really isn't.", "The ground state's moments on americium are the spins alone, without the orbital moments that spin–orbit coupling brings. In trivalent americium, the usual kind, the orbital moment cancels the spin, so americium may really have no moment.", "r²SCAN puts the filled 5f levels of americium too high and the empty ones too low, so the real gap may be much wider than r²SCAN's, as it was by 1.5 to 2 eV in our tests of three dioxides.", "The ground state's two gaps alone don't show whether spin–orbit coupling has inverted the bands.", "r²SCAN can choose the wrong magnetic order, or give one to a crystal that really has none."], "caution": "The crystal's structure or ground state is in some doubt; see the notes after the results.", "structure": {"cell": {"a": 7.425, "c": 4.243}, "sites": [["Am", "2c", "1/3", "2/3", 0.25], ["Cl", "6h", 0.3894, 0.0855, 0.25]], "relaxed_in": "r²SCAN", "starting_structure": "a measured one from the Crystallography Open Database"}, "values": {"band_gap_eV": 2.7, "gap_type": "direct", "valence_top_at": "M", "conduction_bottom_at": "M", "least_direct_gap_eV": 2.7, "band_gap_with_spin_orbit_eV": null}, "ground_state": {"method": "r²SCAN", "program": "our DFT code", "energy_above_hull_meV_per_atom": 0, "band_gap_eV": 0.39, "band_gap_with_spin_orbit_eV": 0.24, "magnetic_order": "ferromagnetic"}, "notes_on_the_results": {"notes": ["Both edges belong to the majority spin.", "The remaining notes are on the crystal's structure and ground state.", "A distortion to a lower symmetry strains the crystal by up to 0.7% and shifts atoms by up to 0.04 Å, which is averaged out in the structure that is given."]}, "run_times": {"this_property": ["Our DFT code, HSE06 single point with band energies, 2 runs (8 atoms, 45 k-points, bands at 16 k-points, spin-polarised): 3.2 to 4.6 min each on 16 vCPUs (AMD EPYC).", "Our DFT code, PBEsol+U single point, 2 runs (8 atoms, 12 k-points, spin-polarised): 4 to 5 s each on 4 vCPUs (AMD EPYC).", "Our DFT code, PBEsol+U search for the lowest filling of the orbitals (8 atoms, 12 k-points, spin-polarised, light settings): 18 s on 4 vCPUs (AMD EPYC).", "Together these used 2.1 vCPU-hours."]}}